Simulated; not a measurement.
{"step": "Pt(MeCp)(CH3)* → Pt(CH3)* + (MeCp)*", "abbreviations": {"MeCp": "methylcyclopentadienyl, C6H7"}, "face": "PtSi(011)", "about": "Part of a network of reactions for the thermal atomic layer deposition of PtSi on itself. The slab was cut from the crystal at rev-vdW-DF2's lattice (a = 5.657, b = 3.626, c = 5.967 Å), and is 8.2 Å thick, with its lowest 50% of atoms held and Si outermost. In rev-vdW-DF2 it had the lowest surface energy of 37 endings of 9 low-index faces that aren't polar, each in its smallest cell, at chemical potentials midway between those of the film's equilibria with its two neighbouring solids. In rev-vdW-DF2's tests of this slab with Cl, CO and an adatom, a finer k-mesh than the energies' moved an energy of adsorption by up to 0.02 eV (1.4%), and more held layers by 0.11 eV (9.7%), where the percentages are of those energies' mean size.", "method": "Plane-wave PAW DFT in our DFT code. rev-vdW-DF2 made the structures and vibrations, from starts that learned potentials proposed, and r²SCAN+rVV10, optB88-vdW and RPBE are single points on those structures. optB88-vdW is close kin to rev-vdW-DF2, so their agreement shows little, and RPBE has no dispersion, so it binds large fragments too weakly. A star marks what is adsorbed. Each fragment is alone in its cell on a clean face, where a film that grows is crowded and rough. Energies are electronic, with no zero-point energy unless they say so. The slab is Pt48Si48, with its lowest 48 atoms held, in a cell of 1.58 nm² by 25 Å, with a dipole correction. Its k-mesh is 2×2 shifted for structures and 2×2 shifted for energies, which are extrapolated from a Gaussian smearing of 0.2 eV. Each energy had a search for lower electronic states. rev-vdW-DF2's also tested for a magnet, and the other methods have spin only where it found one. Wavenumbers are with the slab held still, so by the reduced mass the stretch of a bond to one of its atoms is too low, by up to about half where that atom is much the lighter. Reactants and products are each at their lowest found, and apart, from runs that aren't among those timed here. Atoms count as bonded within 1.22 times the sum of their covalent radii plus 0.1 Å, and hollows of different stacking aren't told apart.", "search": "The learned potential PET-MAD began 32 scans, and refined the lowest, which it also tried at 24 other places. Another learned potential climbed from 32 copies of the lowest tops. DFT tried 4 of the lowest paths, and a lower one may exist. Moves between sites and conformers are taken to be faster than the step. One calculator jumped between all these structures, which is the likely cause of any warning on its trajectory's energy.", "known_errors": ["Against 15 barriers of small molecules on Ru, Rh, Ir and NiAl, derived from measurements (three are those of functionals that match molecular beams, one of them RPBE), the mean absolute error was 0.41 eV (46% of the mean size) in rev-vdW-DF2, 0.50 (55%) in r²SCAN+rVV10, 0.35 (39%) in optB88-vdW and 0.16 (18%) in RPBE. On average rev-vdW-DF2 put the 7 from the gas 0.56 eV (77%) too low, the 5 splittings on the surface 0.29 eV (31%) too low and the 3 recombinations 0.28 eV (22%) too high. In rev-vdW-DF2, 29 differences between them of over 0.2 eV (0.87 on average) were 58% off, and 86% had the right sign. So rev-vdW-DF2 missed our pass mark (0.2 eV and 25%, with differences under 50% off and 85% right in sign). RPBE met it. Trends between faces are barely tested. No measured case had a halogen, a precursor or a large ligand, or was on Mo or a silicide.", "In all 26 whole reactions that were checked against tabulated enthalpies (of metal halides, carbonyls and RuO₄), all four methods put the way from the gaseous precursor to the film too far uphill, by a mean 1.6 to 1.9 eV a molecule (47% to 57% of the mean size). Their spread doesn't show this error, and how it's shared among the steps is unknown.", "A random 162 steps were searched again on PET-MAD alone, about three times as hard and from another seed. In rev-vdW-DF2 its top was over 0.1 eV lower (about 14% of a typical barrier) in 24, and that much higher in 11. Only 10 of the lower ones were converged saddles that lead to the products, and those were at most 0.5 eV lower.", "As a test of the program alone, VASP made r²SCAN+rVV10 single points on the same structures for 1099 steps of smaller fragments without spin. Its barriers differed from our DFT code's by a mean 0.004 eV (0.6% of their mean size), and by at most 0.03."], "outcome": "The top is a saddle that was converged on DFT's forces, with a negative curvature along its mode. DFT relaxations from its two sides gave the structures before and after it. Those could stop at 0.05 eV/Å, so either may be a shelf and no true minimum.", "top_above_the_reactants_eV": {"rev-vdW-DF2": 0.15, "r²SCAN+rVV10": 0.16, "optB88-vdW": 0.09, "RPBE": 0.17, "range": "0.08 eV, 56% of their mean size (0.07 eV without RPBE)"}, "reaction_energy_eV": {"rev-vdW-DF2": -0.31, "r²SCAN+rVV10": -0.44, "optB88-vdW": -0.25, "RPBE": -0.61, "range": "0.36 eV, 89% of their mean size (0.19 eV without RPBE)", "signs": "agree"}, "rates": {"about": "By transition-state theory, at kT/h over the highest in free energy of the top and the two sides, with no tunnelling, diffusion or count of equivalent paths. Where two fragments meet, a constant is per site, and is to be multiplied by both coverages. The adsorbate's atoms vibrate harmonically on a rigid slab, with imaginary modes and those under 50 cm⁻¹ raised to that, which understates the entropy of what is loosely bound.", "°C": [200, 300, 400], "forward": {"rev-vdW-DF2_zero_point_change_to_the_top_eV": -0.03, "rev-vdW-DF2_prefactor_over_the_top_at_300_°C_per_s": "8.6e+12", "log10_rate_constant_per_s": {"rev-vdW-DF2": [11.6, 11.9, 12.1], "r²SCAN+rVV10": [11.5, 11.8, 12.0], "optB88-vdW": [12.3, 12.4, 12.5], "RPBE": [11.5, 11.8, 12.0], "range": [0.8, 0.6, 0.5], "range_without_RPBE": [0.8, 0.6, 0.5]}}, "backward": {"rev-vdW-DF2_zero_point_change_to_the_top_eV": 0.02, "rev-vdW-DF2_prefactor_over_the_top_at_300_°C_per_s": "2.8e+12", "log10_rate_constant_per_s": {"rev-vdW-DF2": [7.3, 8.2, 8.9], "r²SCAN+rVV10": [5.8, 7.0, 7.8], "optB88-vdW": [8.6, 9.3, 9.8], "RPBE": [4.0, 5.5, 6.5], "range": [4.6, 3.8, 3.3], "range_without_RPBE": [2.8, 2.3, 2.0]}}}, "in_rev-vdW-DF2": {"apart": {"Pt(MeCp)(CH3)*": "Pt to 2 Pt and 1 Si; C to 1 Si", "Pt(CH3)*": "Pt to 2 Pt and 2 Si", "(MeCp)*": "C to 1 Si (×2); C to 1 Pt"}, "along_the_path": {"before": {"eV_against_the_top_on_the_structures_mesh": -0.02, "parting_Pt1–C11_Å": 2.27, "bonded": "Pt to 2 Pt and 1 Si; C to 1 Si"}, "top": {"eV_against_the_top_on_the_structures_mesh": 0.0, "parting_Pt1–C11_Å": 2.58, "bonded": "Pt to 3 Pt and 2 Si; C to 1 Si"}, "after": {"eV_against_the_top_on_the_structures_mesh": -0.01, "parting_Pt1–C11_Å": 2.94, "bonded": "Pt to 3 Pt and 2 Si; C to 1 Si"}}, "at_the_top": {"bonds_to_the_slab_Å": {"Pt1–Si(s)": [2.29, 2.87], "Pt1–Pt(s)": [2.9, 2.95, 3.08], "C15–Si(s)": [1.94]}, "own_bonds_Å": {"Pt1–C2": 2.07, "C6–C10": 1.49, "C10–C11": 1.47, "C11–C13": 1.38, "C13–C15": 1.49, "C10–C17": 1.36, "C15–C17": 1.5}, "bader_charge_e": -0.99, "bader_charges_e": {"Pt1": -0.37, "C2": -0.12, "C6": 0.03, "C10": -0.01, "C11": -0.07, "C13": -0.06, "C15": -0.59, "C17": -0.06}, "work_function_eV": {"clean": 5.07, "with_it": 4.59}, "d_band_centre_of_the_bonded_atoms_when_clean_eV": -3.44, "largest_move_of_a_slab_atom_Å": 0.09, "wavenumbers_cm-1": "11 41 61 77 93 106 114 120 156 167 176 208 245 323 340 516 585 611 633 708 747 781 787 808 860 920 931 954 965 998 1014 1058 1167 1180 1197 1237 1342 1360 1392 1414 1416 1421 1431 1572 2902 2913 2922 2961 3004 3015 3031 3108 3113 3129", "structure_Å": "Pt1 0.00 0.00 0.95; C2 0.65 1.26 2.46; H3 -0.12 1.40 3.22; H4 1.53 0.76 2.90; H5 0.95 2.24 2.05; C6 -2.83 -1.99 3.10; H7 -3.62 -2.73 2.89; H8 -2.83 -1.76 4.17; H9 -3.09 -1.05 2.57; C10 -1.49 -2.49 2.66; C11 -0.25 -1.73 2.84; H12 -0.16 -0.88 3.50; C13 0.81 -2.50 2.38; H14 1.87 -2.28 2.50; C15 0.28 -3.79 1.84; H16 0.75 -4.66 2.33; C17 -1.19 -3.69 2.10; H18 -1.90 -4.48 1.86; Si(s) 0.08 0.32 -1.91; Pt(s) 0.91 -1.87 -1.14; Pt(s) 2.37 0.58 -0.92; Pt(s) -1.89 -0.97 -1.03; Si(s) -1.58 1.38 0.01; Si(s) 0.67 -4.09 -0.03"}}, "doubts": ["Some of these results are doubtful; see the notes after them."], "notes_on_the_results": {"doubts": ["On a rigid slab the saddle has no imaginary mode, so its lowest one is left out of the rates."]}, "run_times": ["a search for a fragment's poses with the learned potential PET-MAD (114 atoms): 1,036 s on 16 vCPUs (AMD EPYC).", "a search for a step's saddles with the learned potential PET-MAD (114 atoms): 2,456 s on 16 vCPUs (AMD EPYC).", "rev-vdW-DF2 search for a saddle and its ends in our DFT code, with the learned potential PET-MAD choosing the steps, 2 runs (114 atoms): 488 to 1,377 s each on 16 vCPUs (AMD EPYC).", "rev-vdW-DF2 relaxation of a slab in our DFT code (96 atoms): 43 s on 16 vCPUs (AMD EPYC).", "rev-vdW-DF2 single point on a slab in our DFT code, with a search for lower electronic states, 3 runs (96 to 114 atoms): 25 to 295 s each on 16 vCPUs (AMD EPYC).", "r²SCAN+rVV10 single point on a slab in our DFT code, with a search for lower electronic states, 2 runs (96 to 114 atoms): 137 to 165 s each on 16 vCPUs (AMD EPYC).", "optB88-vdW single point on a slab in our DFT code, with a search for lower electronic states, 2 runs (96 to 114 atoms): 42 to 43 s each on 16 vCPUs (AMD EPYC).", "RPBE single point on a slab in our DFT code, with a search for lower electronic states, 2 runs (96 to 114 atoms): 25 to 65 s each on 16 vCPUs (AMD EPYC).", "searches for saddles and their ends with a learned potential, and not DFT (114 atoms): 39 s on one shared H100.", "rev-vdW-DF2 force constants of an adsorbate by finite differences in our DFT code, 3 runs (114 atoms): 842 to 1,148 s each on 16 vCPUs (AMD EPYC, Intel Xeon)."]}